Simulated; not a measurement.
{"formula": "HfTiO4", "space_group": "P2/c", "property": "point defect", "of": {"defect": "interstitial Hf"}, "method": {"name": "DD-RSH-CAM supercell at one k-point, with the atoms held where r²SCAN left them after a search in PBEsol, and corrected for its size", "program": "VASP 6.6.1, with our DFT code for the band gap and the permittivities, and pydefect 0.10.1 for the correction", "known_error": "This sort of defect wasn't checked systematically, but donors' levels deeper than 0.1 eV were 0.4 eV from measured ones on average, and anion vacancies' 0.2 eV."}, "notes": ["Charges from +5 to 0 were calculated, in a supercell of 96 atoms whose images lie 10.3 Å apart. There, at one mean-value k-point, away from Γ, VASP relaxed twelve defect structures with PBEsol, and then, with r²SCAN, the best at each charge that the defect held. A relaxation stops, often at its first step in the second functional, once it is predicted to gain under 4 meV more in the first or 8 meV in the second, and that gain is counted. One that runs out of steps may have up to 50 meV left. The size correction (after Kumagai and Oba) uses a static permittivity of 19 to 44 by axis.", "Each charge's spin was chosen at a k-point that splits degenerate levels, and in PBEsol unless another came close there, so a higher one may be the true one. Only its likeliest places were calculated, so a lower one may have been missed. Only the nearest neighbours are listed, so longer bonds may be left out.", "The remaining notes are on the crystal's structure and ground state.", "In a wide-gap oxide of Ti, V, Nb, Ta, Mo or W, the gap in r²SCAN is typically 0 to 15% below the measured edge of absorption, by our tests."], "caution": "Some of these results are doubtful; see the notes after them.", "structure": {"cell": {"a": 4.884, "b": 5.163, "c": 5.021, "beta": 97}, "sites": [["Hf", "2e", 0, 0.2369, 0.25], ["Ti", "2f", 0.5, 0.6971, 0.25], ["O", "4g", 0.2377, 0.0764, 0.5902], ["O", "4g", 0.2544, 0.4355, 0.9944]], "relaxed_in": "r²SCAN", "starting_structure": "a calculated one from the Alexandria database"}, "values": {"host_band_gap_eV": 5.79, "stable_charges": null, "transition_levels": [{"charges": "+5/+4", "above_valence_band_eV": null, "below_conduction_band_eV": null}, {"charges": "+4/+3", "above_valence_band_eV": 4.08, "below_conduction_band_eV": 1.71}, {"charges": "+3/+1", "above_valence_band_eV": null, "below_conduction_band_eV": null}, {"charges": "+1/0", "above_valence_band_eV": 5.18, "below_conduction_band_eV": 0.61}]}, "ground_state": {"method": "r²SCAN", "program": "our DFT code", "energy_above_hull_meV_per_atom": 17, "magnetic_order": "none"}, "notes_on_the_results": {"notes": ["VASP then ran DD-RSH-CAM on six of the defect's structures and on the perfect cell, with the atoms held. Those are the states that were stable in r²SCAN or might become so, with any other spin that lay lowest in PBEsol but that neither of the two could hold, and the hybrid hasn't tested any other charge. The valence-band top is the perfect cell's highest level, moved by r²SCAN's step from its k-point to the true top, and the gap of 5.8 eV is DD-RSH-CAM's by our DFT code. These values leave out spin–orbit coupling, which hardly changes the ground state's gap. DD-RSH-CAM's share of exact exchange falls from 100% at short range to 18% at long range, which is the inverse of the crystal's electronic permittivity, and is half way between at 0.3 Å. Where a band edge is made of d levels whose shell isn't full, DD-RSH-CAM's gap can be far too wide: by 1 to 3 eV in the monoxides from MnO to NiO (Liu et al., 2020, J. Phys.: Condens. Matter 32, 015502). In our tests it is 0.7 eV too wide in TiO₂, whose shell is empty, and in LiCoO₂, whose cobalt has no moment, it is 6.5 eV where HSE06 gives 4.2.", "The study in r²SCAN has these doubts. At a charge of +5, but for the move of the valence-band top to HSE06's, holes are bound hardly more deeply than in the perfect crystal, if at all, and may lie on the host. So that charge isn't counted. The closed shell at a charge of +2 came out unstable beside a stable open one, from whose structure it wasn't started. So a lower form or spin of it may have been missed, and its energy and levels aren't settled. Whether a charge more positive than +4 is stable isn't known, since that turns on an energy that this method can't give. The hybrid ran only on its structures, so a level beside a charge of +5 and +2 isn't settled here either.", "As the Fermi level rises through the gap, the defect's charge seems to go from +5 to +4, then +3, then +1, then 0. (+5/+4) isn't settled, and came out 0.92 eV above the valence-band top and 4.87 eV below the conduction-band bottom. (+4/+3) lies 4.08 eV above the valence-band top and 1.71 eV below the conduction-band bottom. (+3/+1) isn't settled, and came out 4.60 eV above the valence-band top and 1.19 eV below the conduction-band bottom. It takes more than one electron at once (negative U), and there the charge +2 lies 0.67 eV higher. (+1/0) lies 5.18 eV above the valence-band top and 0.61 eV below the conduction-band bottom. No negative state was found to be stable in the gap.", "Counting from the valence-band top, the study from r²SCAN's energies, in HSE06's gap of 4.8 eV, has (+5/+4) at 0.41 eV; (+4/+3) at 3.57 eV; (+3/+1) at 3.75 eV; (+1/0) at 4.06 eV. That puts (+5/+4) 4.42 eV, (+4/+3) 1.26 eV, (+3/+1) 1.08 eV and (+1/0) 0.77 eV below HSE06's conduction-band bottom. Not all of that study's levels are settled.", "At a charge of +4, it has 6 O at 1.94 to 2.07 Å, and one Ti atom has moved 0.7 Å away from it. At a charge of +3, with one unpaired electron and 85% of the atoms' spin on one Ti, it has 6 O at 1.95 to 2.09 Å. At a charge of +5, with one unpaired electron and 78% of the atoms' spin on two O, it has 6 O at 1.94 to 2.07 Å. At a charge of +1, with one unpaired electron and 72% of the atoms' spin on one Ti, it has 8 O at 2.11 to 2.36 Å. At a charge of 0, it has 8 O at 2.16 to 2.39 Å.", "At a charge of +3, DD-RSH-CAM leaves a force of 1.8 eV/Å, net of any in the perfect cell, on an atom, so that state might gain up to some tenths of an eV by relaxing.", "Where Hf has a partly filled d or f shell, its levels are less sure, since its structures and spins come from semilocal functionals, and a hybrid too can misplace such a shell. No run was made at a negative charge, since the search stops where PBEsol shows no level of the defect's own for more electrons, so such a state isn't ruled out. At a charge of +5 the correction for the cell's size is 2.1 eV. It takes the charge as a point, and hasn't been tested here at so high a charge, so what rests on that state is less sure than usual."]}, "run_times": {"this_property": ["Our DFT code, r²SCAN DFPT permittivity and Born charges with their ground state (12 atoms, 90 k-points, further k-points of its own for the field's response): 8 s on 16 vCPUs (AMD EPYC).", "Our DFT code, RPA@r²SCAN dielectric matrix at one q-point with its ground state (12 atoms, 4 k-points, 1,128 empty bands, 150 eV screening cutoff): 16 s on 16 vCPUs (AMD EPYC).", "Our DFT code, DD-RSH-CAM single point (12 atoms, 40 k-points): 31 s on 16 vCPUs (AMD EPYC).", "Our DFT code, DD-RSH-CAM's screened stand-in single point with band energies (12 atoms, 40 k-points, bands at 5 k-points): 73 s on 16 vCPUs (AMD EPYC).", "Our DFT code, r²SCAN single point (12 atoms, 90 k-points): 10 s on 4 vCPUs (AMD EPYC).", "Our DFT code, HSE06 single point with band energies (12 atoms, 40 k-points, bands at 5 k-points): 46 s on 16 vCPUs (AMD EPYC).", "Our DFT code, r²SCAN single point with band energies (12 atoms, 160 k-points, bands at 4 k-points): 12 s on 4 vCPUs (AMD EPYC).", "Our DFT code, r²SCAN DFPT Γ-point phonons, permittivity and Born charges with their ground state (12 atoms, 90 k-points, further k-points of its own for the field's response): 23 s on 16 vCPUs (AMD EPYC).", "pydefect, finite-size charge corrections, 20 runs: 2 to 3 s each on 4 vCPUs, summing to 47 s.", "Its runs, timed or not, include those on the perfect crystal, and the semilocal search for the defect's structures."]}}